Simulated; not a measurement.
{"material": "NbB", "structure_type": "space group Cmcm", "space_group": "Cmcm (63)", "method": "Plane-wave PAW DFT, on a perfect, fully ordered crystal. r²SCAN, PBEsol and RPBE each relaxed it at 0 K within its space group, and searched its primitive cell for a lower electronic or magnetic state. Each keeps its own lattice. The main method is r²SCAN, whose lattice and moments any further method takes, with no such search. Spin–orbit coupling is left out unless it's named. The linearised Boltzmann equation was solved with harmonic phonons and their couplings from density-functional perturbation theory. It leaves out thermal expansion, anharmonicity, defects, and scattering by other electrons or by spins. A mean resistivity is that of the mean conductivity. A mean free path is the Fermi surface's ρλ over the resistivity, unless it's weighted by the current.", "lab_check": "This method missed its lab check. At room temperature the main method differed from the measured phonon-limited resistivities of 10 compounds by a factor of 1.6 on average (7 too low). Studies of one compound can differ by 70%. It differed from 16 less certain values, most of which include defects' resistance, by a factor of 1.9 on average (15 too low).", "conventional_cell_by_method": {"r²SCAN": {"a_A": 3.2981, "b_A": 8.745, "c_A": 3.1668}, "PBEsol": {"a_A": 3.2772, "b_A": 8.6899, "c_A": 3.1523}, "RPBE": {"a_A": 3.3194, "b_A": 8.7967, "c_A": 3.1857}}, "primitive_cell_in_r²SCAN": {"vectors_A": [[1.6491, -4.3725, 0.0], [1.6491, 4.3725, 0.0], [0.0, 0.0, 3.1668]], "fractional_sites": [["Nb", 0.8547, 0.1453, 0.25], ["Nb", 0.1453, 0.8547, 0.75], ["B", 0.5583, 0.4417, 0.25], ["B", 0.4417, 0.5583, 0.75]]}, "by_method": {"r²SCAN": {"resistivity_uohm_cm": {"295 K": {"along a": 12.4, "along b": 8.71, "along c": 8.17, "mean": 9.44}, "373 K": {"along a": 17.1, "along b": 12.0, "along c": 11.2, "mean": 13.0}, "673 K": {"along a": 33.9, "along b": 23.9, "along c": 22.3, "mean": 25.8}}, "at_295_K": {"mean_free_path_nm": {"along a": 15.3, "along b": 14.9, "along c": 15.4}, "current_weighted_mean_free_path_nm": {"along a": 16.9, "along b": 16.3, "along c": 16.6}}, "on_the_0_K_Fermi_surface": {"electron_phonon_coupling": 0.251, "transport_coupling": {"along a": 0.244, "along b": 0.253, "along c": 0.245}, "log_mean_phonon_meV": 35.0, "squared_plasma_energy_eV2": {"along a": 17.7, "along b": 26.7, "along c": 27.7}}}, "PBEsol": {"resistivity_uohm_cm": {"295 K": {"along a": 11.4, "along b": 8.03, "along c": 7.52, "mean": 8.68}, "373 K": {"along a": 15.7, "along b": 11.1, "along c": 10.3, "mean": 12.0}, "673 K": {"along a": 31.1, "along b": 22.2, "along c": 20.6, "mean": 23.9}}, "at_295_K": {"mean_free_path_nm": {"along a": 16.2, "along b": 15.7, "along c": 16.3}, "current_weighted_mean_free_path_nm": {"along a": 17.8, "along b": 17.1, "along c": 17.6}}, "on_the_0_K_Fermi_surface": {"electron_phonon_coupling": 0.23, "transport_coupling": {"along a": 0.224, "along b": 0.232, "along c": 0.224}, "log_mean_phonon_meV": 35.3, "squared_plasma_energy_eV2": {"along a": 17.7, "along b": 26.5, "along c": 27.5}}}, "RPBE": {"resistivity_uohm_cm": {"295 K": {"along a": 13.1, "along b": 9.15, "along c": 8.56, "mean": 9.91}, "373 K": {"along a": 17.9, "along b": 12.5, "along c": 11.7, "mean": 13.6}, "673 K": {"along a": 35.2, "along b": 24.8, "along c": 23.1, "mean": 26.8}}, "at_295_K": {"mean_free_path_nm": {"along a": 14.7, "along b": 14.2, "along c": 14.7}, "current_weighted_mean_free_path_nm": {"along a": 16.1, "along b": 15.5, "along c": 15.9}}, "on_the_0_K_Fermi_surface": {"electron_phonon_coupling": 0.24, "transport_coupling": {"along a": 0.234, "along b": 0.242, "along c": 0.235}, "log_mean_phonon_meV": 33.8, "squared_plasma_energy_eV2": {"along a": 16.4, "along b": 24.8, "along c": 25.8}}}, "r²SCAN with spin–orbit coupling": {"resistivity_uohm_cm": {"295 K": {"along a": 12.9, "along b": 8.94, "along c": 8.48, "mean": 9.75}, "373 K": {"along a": 17.7, "along b": 12.3, "along c": 11.6, "mean": 13.4}, "673 K": {"along a": 35.0, "along b": 24.6, "along c": 23.2, "mean": 26.7}}, "at_295_K": {"mean_free_path_nm": {"along a": 15.1, "along b": 14.7, "along c": 15.1}, "current_weighted_mean_free_path_nm": {"along a": 16.6, "along b": 16.1, "along c": 16.4}}, "on_the_0_K_Fermi_surface": {"electron_phonon_coupling": 0.251, "transport_coupling": {"along a": 0.245, "along b": 0.252, "along c": 0.246}, "log_mean_phonon_meV": 35.0, "squared_plasma_energy_eV2": {"along a": 17.2, "along b": 25.9, "along c": 26.8}}}}, "mean_resistivity_at_295_K": {"range_across_methods_as_percent_of_their_mean": 13.0, "over_copper's_in_the_same_functional": {"r²SCAN": 5.69, "PBEsol": 5.35, "RPBE": 5.31, "r²SCAN with spin–orbit coupling": 5.88}}, "convergence_in_r²SCAN_at_295_K": {"meshes": {"electrons": [20, 20, 20], "phonons": [5, 5, 4], "scattering": [20, 20, 20]}, "compared_with": "only a scattering mesh of half the divisions", "largest_change_of_the_resistivity_along_an_axis_percent": -0.3}, "run_times": ["r²SCAN relaxation of the crystal, with a search for lower electronic states, in the DFT code (4 atoms): 87 s on 32 vCPUs (Intel Xeon).", "PBEsol relaxation of the crystal, with a search for lower electronic states, in the DFT code (4 atoms): 129 s on 32 vCPUs (Intel Xeon).", "RPBE relaxation of the crystal, with a search for lower electronic states, in the DFT code (4 atoms): 79 s on 32 vCPUs (AMD EPYC).", "r²SCAN phonons and phonon-limited resistivity, in the DFT code, 2 runs (4 atoms): 1,063 to 2,943 s each on 32 vCPUs (Intel Xeon).", "PBEsol phonons and phonon-limited resistivity, in the DFT code, 2 runs (4 atoms): 1,070 to 1,084 s each on 32 vCPUs (AMD EPYC 9755).", "RPBE phonons and phonon-limited resistivity, in the DFT code, 2 runs (4 atoms): 810 to 1,916 s each on 32 vCPUs (Intel Xeon).", "r²SCAN with spin–orbit coupling phonons and phonon-limited resistivity, in the DFT code, 2 runs (4 atoms): 4,355 to 7,018 s each on 32 vCPUs (AMD EPYC)."]}